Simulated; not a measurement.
{"molecule": "WO2Me", "what": "The cross section and rate for the ionisation of methyldioxotungsten by electrons, with its polarisability, in the gas", "formula": "CH3O2W", "ligands": {"Me": "methyl"}, "about": "Each species is calculated as one molecule in vacuum, in its lowest form found. Molecules are chosen to fill series, and some have never been made.", "series": ["The ions of MO2Me, in the gas", "The ions of WO2X, in the gas", "The ions of WOₙMe, in the gas", "The ions of WO2Meₙ, in the gas"], "method": {"structure": "The lowest form found of the neutral, a doublet, from starts that the learned potential OrbMol-v2 proposed. It was relaxed in ωB97X-D3(BJ), in PySCF.", "cross_section": "The binary-encounter-Bethe (BEB) model of Kim and Rudd (Phys. Rev. A 50, 3954), a formula with no fitted constant, on the binding and kinetic energies of Hartree–Fock orbitals from PySCF 2.15.1. Those are in def2-TZVP. The level with the largest share (92%) of the orbital that ωB97X-D3(BJ)'s ion lacks is moved to ωB97M-V's vertical ionisation energy, as is any that lies above that, and the others keep Hartree–Fock's energies, which are often too deep. The rates depend strongly on those levels, so they're rougher than the peak. It's the total over all the ions that a collision gives, but leaves out excitation followed by autoionisation. Orbitals of like energies are listed together. Atoms beyond Ne have that basis uncontracted, and SBKJC core potentials, after Huo and Kim (Chem. Phys. Lett. 319, 576). Ionisation from those cores is left out.", "on_G₀W₀'s_levels": "The same sum, on ωB97X-D3(BJ)'s orbitals in that basis, with their binding energies from PySCF's G₀W₀ (density-fitted, by analytic continuation), and with no level moved. Each estimates a band of the photoelectron spectrum, without spin–orbit coupling, though beyond about 20 eV a real band often breaks up into satellites. Levels that DFT puts deeper than 40 eV only keep DFT's energies, and are marked so. A level's make-up is Löwdin's, in the free atoms' orbitals. Each spin has levels of its own, which only roughly stand for the ion's multiplets.", "dipole_and_polarisability": "ωB97M-V without its VV10 term, in PySCF, with all electrons in x2c-TZVPPall and diffuse functions. The polarisability is the electronic part alone, from the dipole in small static fields."}, "checks_against_measurements": ["On 1 measured peak cross section of a transition metal's compound, BEB on Hartree–Fock's levels is off by 0.30 Å² (2.0%), but that is too few to judge. BEB on G₀W₀'s levels is off by 9.7%.", "The rates, and the cross sections away from the peak, aren't checked.", "On 23 measured first photoelectron bands of transition metals' compounds (mostly closed shells), G₀W₀ is off by a mean of 0.25 eV (2.6%) and at most 0.7 eV, which passes the limit of 5% that was set beforehand. Their deeper levels aren't checked.", "On 16 measured polarisabilities (of hydrides, halides, three metallocenes and OsO4), ωB97M-V is off by a mean of 0.31 Å³ (3.6%), which passes the limit of 6% that was set beforehand, as do its trends. It had no case like this one, so this counts as unchecked."], "vertical_ionisation_energy_eV": {"ωB97M-V": 9.21, "PBE0-D3(BJ)": 9.16, "r²SCAN-D4": 9.12, "B2GP-PLYP-D3(BJ)": 8.88, "CCSD(T)": 8.98}, "Hartree–Fock_orbitals_[binding_eV,kinetic_eV,electrons]": [[10.5, 39.5, 1, "moved to the ionisation energy"], [12.6, 37.2, 2], [12.6, 60.4, 1], [13.1, 63.0, 1], [13.6, 53.9, 1], [14.3, 49.9, 2], [14.3, 58.2, 1], [14.4, 45.6, 1], [14.7, 51.8, 1], [15.3, 56.2, 1], [15.6, 55.7, 1], [16.2, 37.6, 2], [16.3, 45.6, 2], [16.5, 34.0, 2], [26.2, 33.7, 2], [33.1, 82.1, 1], [34.0, 81.3, 3], [54.9, 51.2, 1], [56.6, 49.6, 3], [57.6, 49.2, 2], [96.7, 36.7, 2], [305.9, 435.9, 2], [559.9, 794.6, 4]], "BEB_cross_section_Å²": {"10 eV": 0.0553, "12 eV": 0.2, "15 eV": 0.765, "20 eV": 2.74, "30 eV": 5.77, "50 eV": 8.49, "70 eV": 9.31, "100 eV": 9.39, "200 eV": 7.88, "500 eV": 4.83, "1000 eV": 2.99}, "its_peak": {"eV": 86, "Å²": 9.45}, "BEB_rate_coefficient_for_Maxwellian_electrons_m³_per_s": {"kT = 2 eV": {"value": 1.4e-16, "with_the_methods'_highest_and_lowest_ionisation_energies": [1.4e-16, 1.7e-16]}, "kT = 3 eV": {"value": 1.3e-15, "with_the_methods'_highest_and_lowest_ionisation_energies": [1.3e-15, 1.4e-15]}, "kT = 5 eV": {"value": 9.6e-15, "with_the_methods'_highest_and_lowest_ionisation_energies": [9.6e-15, 1e-14]}, "kT = 10 eV": {"value": 5.6e-14, "with_the_methods'_highest_and_lowest_ionisation_energies": [5.6e-14, 5.7e-14]}}, "on_G₀W₀'s_levels": {"G₀W₀_levels_[binding_eV,kinetic_eV,electrons,make-up]": [[9.1, 37.4, 1, "49% W 5d, 23% W 6s"], [11.3, 64.9, 2, "98% O 2p"], [11.5, 40.2, 2, "50% C 2p, 31% O 2p"], [12.6, 61.4, 2, "77% O 2p"], [12.9, 47.5, 2, "48% O 2p, 30% W 5d"], [13.2, 51.2, 2, "58% O 2p, 23% W 5d"], [13.7, 59.3, 2, "62% O 2p, 23% W 5d"], [14.2, 51.8, 2, "57% O 2p, 23% W 5d"], [15.2, 30.6, 4, "46% C 2p, 27% H 1s"], [22.9, 34.5, 2, "52% C 2s, 40% H 1s"], [28.2, 83.0, 4, "81% O 2s"], [50.4, 50.1, 3, "98% W 5p", "DFT's"], [51.2, 49.3, 3, "94% W 5p", "DFT's"], [86.4, 37.2, 2, "96% W 5s", "DFT's"], [279.9, 435.5, 2, "99% C 1s", "DFT's"], [523.4, 793.9, 4, "100% O 1s", "DFT's"]], "BEB_cross_section_Å²": {"10 eV": 0.069, "12 eV": 0.305, "15 eV": 1.38, "20 eV": 3.9, "30 eV": 7.31, "50 eV": 10.2, "70 eV": 11.0, "100 eV": 11.0, "200 eV": 9.06, "500 eV": 5.5, "1000 eV": 3.38}, "its_peak": {"eV": 82, "Å²": 11.1}, "BEB_rate_coefficient_for_Maxwellian_electrons_m³_per_s": {"kT = 2 eV": 2.3e-16, "kT = 3 eV": 2e-15, "kT = 5 eV": 1.4e-14, "kT = 10 eV": 7.3e-14}, "agreement": "Its first level, at 9.08 eV, is 1% below ωB97M-V's vertical ionisation energy without its spin–orbit shift. Its peak is 18% above that on Hartree–Fock's levels, and its rate at kT = 3 eV is 52% above theirs."}, "in_ωB97M-V": {"dipole_moment_D": 4.02, "mean_polarisability_Å³": 8.78}, "atoms_in_ωB97X-D3(BJ)_Å": "W 0.000 0.000 0.000; O -0.556 -0.902 1.328; O -0.433 1.638 0.128; C 2.058 -0.273 -0.353; H 2.547 -0.931 0.366; H 2.074 -0.780 -1.337; H 2.619 0.657 -0.448", "run_times": ["ωB97X-D3(BJ) relaxations of a neutral species, with its vibrations, and its single points in four functionals and with spin–orbit coupling, and its ions at that structure, its Hartree–Fock orbitals and its dipole in small fields, in PySCF (7 atoms): 661 s on 4 vCPUs (Intel Xeon).", "ωB97X-D3(BJ) single points of a neutral and its cation, with the neutral's Hartree–Fock orbitals and G0W0 levels, in PySCF (7 atoms): 21 s on 4 vCPUs (AMD EPYC)."]}